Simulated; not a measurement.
{"formula": "NbMnAl2", "space_group": "P4/mmm", "property": "relaxed structure and formation energy", "method": {"name": "r²SCAN", "program": "dft", "known_error": "On magnetic metals in our tests, it missed measured formation enthalpies by 0.08 eV per atom and volumes by 2% on average. Its competing phases and elements may have used any of our builds. Put on one zero, their energies agreed within 0.13 meV per atom in nine of ten, but about one magnetic run in fifty ended in another state."}, "notes": ["A learned potential took the relaxation's first steps, and DFT finished it. No distortion of lower symmetry was looked for, except any that an order of spins or orbitals brings, so the crystal may be unstable against one.", "The hull is built from a list of measured and predicted phases of these elements, in the same method. Most of those were relaxed by a learned potential and then loosely by DFT, which in a few left the potential's cell as it was.", "In our tests the cohesive energies of 22 transition metals missed by 0.4 eV per atom on average, and a compound carries its elements' errors in proportion.", "The states at the Fermi level are averaged over about 0.1 eV.", "The formation energy is relative to bcc Nb, antiferromagnetic δ-Mn (lower in r²SCAN than its usual form) and fcc Al.", "Our list of phases has no other structure of this formula, so none was compared.", "r²SCAN can give a metal moments that are too large, or that the real one lacks, and can choose the wrong order."], "values": {"formation_energy_eV_per_atom": -0.352, "energy_above_hull_meV_per_atom": 11, "cohesive_energy_eV_per_atom": 4.56, "band_gap_eV": 0.0, "states_at_fermi_level_per_eV_per_atom": 0.27, "unenhanced_sommerfeld_coefficient_mJ_per_K2_per_mol_of_atoms": 0.64, "density_g_per_cm3": 5.37, "volume_Å3_per_atom": 15.59, "magnetic_order": "antiferromagnetic", "kind_of_order_is_decided_in_this_method": true, "net_moment_μB_per_formula_unit": 0.0, "dimensions_of_bonding": 3, "is_polar": false, "nearest_neighbours_Å": {"Mn–Al": 2.79, "Nb–Al": 2.79}, "neighbours": {"Nb": "8 Al at 2.79 Å and 4 Mn at 2.84 Å [cuboctahedron]", "Mn": "8 Al at 2.79 Å and 4 Nb at 2.84 Å [cuboctahedron]", "Al": "4 Nb at 2.79 Å, 4 Mn at 2.79 Å and 4 Al at 2.84 Å [cuboctahedron]"}, "shortest_distances_of_other_pairs_Å": {"Nb–Nb": 3.86, "Mn–Mn": 3.86}, "lowest_mixture_of_other_formulas": [{"formula": "MnAl", "space_group": "P4/mmm", "share_of_atoms": 0.5, "formation_energy_eV_per_atom": -0.324, "structure_is_from": "the Materials Project"}, {"formula": "Nb2Al", "space_group": "P4_2/mnm", "share_of_atoms": 0.3, "formation_energy_eV_per_atom": -0.349, "structure_is_from": "the Materials Project"}, {"formula": "NbAl3", "space_group": "I4/mmm", "share_of_atoms": 0.2, "formation_energy_eV_per_atom": -0.481, "structure_is_from": "the Materials Project"}], "energy_above_that_mixture_meV_per_atom": 11}, "structure": {"cell": {"a": 4.018, "c": 3.863}, "sites": [["Nb", "1a", 0, 0, 0], ["Mn", "1c", 0.5, 0.5, 0], ["Al", "2e", 0, 0.5, 0.5]], "relaxed_in": "r²SCAN", "before_relaxation": {"source": "a calculated one from the Alexandria database", "space_group": "P4/mmm", "cell": {"a": 3.955, "c": 3.934}, "sites": [["Nb", "1a", 0, 0, 0], ["Mn", "1c", 0.5, 0.5, 0], ["Al", "2e", 0, 0.5, 0.5]]}}, "notes_on_the_results": {"notes": ["Its electrons could fill whole bands, but these overlap the next by at least 0.99 eV."]}, "run_times": {"relaxation_and_ground_state": ["The learned potential PET-OMat, first guess at the structure, which DFT may not use (4 atoms): 14 s on 4 vCPUs (Intel Xeon).", "r²SCAN single point, 10 runs (spin-polarised): from 7 s (4 atoms, 700 k-points, light settings) to 18 s (8 atoms, 360 k-points, light settings) on 4 vCPUs (Intel Xeon), summing to 1.9 min.", "r²SCAN single point (8 atoms, 1,764 k-points, spin-polarised): 20 s on 16 vCPUs (Intel Xeon).", "r²SCAN relaxation (4 atoms, 588 k-points, spin-polarised, 6 steps): 21 s on 4 vCPUs (Intel Xeon).", "r²SCAN relaxation, 3 runs (spin-polarised, 5 steps): from 8 s (8 atoms, 300 k-points) to 22 s (4 atoms, 3,528 k-points) on 16 vCPUs (Intel Xeon), summing to 48 s.", "r²SCAN single point with band energies (8 atoms, 1,764 k-points, bands at 165 k-points, spin-polarised): 39 s on 16 vCPUs (Intel Xeon).", "Together these used 39 vCPU-minutes."]}}